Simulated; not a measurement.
{"fragment": "Cu(hfac)2", "formula": "CuC10H2O4F12", "abbreviations": {"hfac": "hexafluoroacetylacetonate, C5HO2F6"}, "face": "θ-CuAl₂(001)", "about": "Part of a network of reactions for the thermal atomic layer deposition of CuAl2 on itself. The slab was cut from the crystal at rev-vdW-DF2's lattice (a = 6.044, c = 4.870 Å), and is 7.1 Å thick, with its lowest 55% of atoms held and Al outermost. In rev-vdW-DF2 it had the lowest surface energy of 29 endings of 9 low-index faces that aren't polar, each in its smallest cell, at chemical potentials midway between those of the film's equilibria with its two neighbouring solids. In rev-vdW-DF2's tests of this slab with Cl, CO and an adatom, a finer k-mesh than the energies' moved an energy of adsorption by up to 0.07 eV (5.8%), a wider cell (where the site was the same) by 0.02 eV (1.8%), and more held layers by 0.10 eV (8.0%), where the percentages are of those energies' mean size. The film is taken to be this form of the crystal, though it may grow in another, or be amorphous.", "method": "Plane-wave PAW DFT. rev-vdW-DF2 made the structures and vibrations, from starts that learned potentials proposed, and r²SCAN+rVV10, optB88-vdW and RPBE are single points on those structures. optB88-vdW is close kin to rev-vdW-DF2, so their agreement shows little, and RPBE has no dispersion, so it binds large fragments too weakly. A star marks what is adsorbed. Each fragment is alone in its cell on a clean face, where a film that grows is crowded and rough. Energies are electronic, with no zero-point energy unless they say so. The slab is Al80Cu30, with its lowest 60 atoms held, in a cell of 1.83 nm² by 25 Å, with a dipole correction. Its k-mesh is 2×2 shifted for structures and 3×3 for energies, which are extrapolated from a Gaussian smearing of 0.2 eV. Each energy had a search for lower electronic states. rev-vdW-DF2's also tested for a magnet, and the other methods have spin only where it found one. Free molecules and solids were relaxed in rev-vdW-DF2 too, in cells and meshes of their own, and each method has one cutoff for them and the slab. Atoms count as bonded within 1.22 times the sum of their covalent radii plus 0.1 Å, and hollows of different stacking aren't told apart. Wavenumbers are with the slab held still, so by the reduced mass the stretch of a bond to one of its atoms is too low, by up to about half where that atom is much the lighter.", "search": "The learned potential PET-MAD relaxed 112 starts, which were made by bringing the free molecule down onto the face, and as that could put its centre on the slab, 72 more that were docked. It then tried 96 changes to the lowest. Another learned potential relaxed 144 more starts. DFT relaxed 4 of the proposed structures.", "known_errors": ["Against 9 binding energies of H, O and small molecules on Ru, Rh and Ir, derived from measurements, the mean absolute error was 0.33 eV (29% of the mean size) in rev-vdW-DF2, 0.49 (43%) in r²SCAN+rVV10, 0.33 (29%) in optB88-vdW and 0.29 (25%) in RPBE. In rev-vdW-DF2, all of them were too strong. RPBE's error is mostly that of NH₃ and two alkanes, which it binds too weakly or not at all. In rev-vdW-DF2, 7 differences between them of over 0.2 eV (0.61 on average) were 25% off, and 100% had the right sign. So rev-vdW-DF2 missed our pass mark (0.2 eV and 25%, with differences under 50% off and 85% right in sign). Trends between faces are barely tested. No measured case had a halogen, a precursor or a large ligand, or was on Mo or a compound.", "In all 26 whole reactions that were checked against tabulated enthalpies (of metal halides, carbonyls and RuO₄), all four methods put the way from the gaseous precursor to the film too far uphill, by a mean 1.6 to 1.9 eV a molecule (47% to 57% of the mean size). Their spread doesn't show this error, and how it's shared among the steps is unknown.", "A random 75 early fragments were searched again, about three times as hard and from another seed. In rev-vdW-DF2 that found a state over 0.1 eV lower (3% of a mean formation energy) in 6 of them, by at most 0.8 eV. The larger ones among them had had about 50 to 65 starts on PET-MAD, where later ones have 112."], "first_starts_that_became_something_else_on_PET-MAD": {"Cu(hfac)* + hfac*": 33, "Cu(CF2C(O)CHC(CF3)O)(hfac)* + F*": 5, "Cu(CF2C(O)CHC(CF3)O)* + CF2C(O)CHC(CF3)O* + 2 F*": 1, "Cu(hfac)* + CF2C(O)CHC(CF3)O* + F*": 1, "others": 1}, "adsorption_energy_eV": {"reaction": "Cu(hfac)2(g) → Cu(hfac)2*", "unpaired_electrons_in_the_gas": 1, "rev-vdW-DF2": -6.16, "r²SCAN+rVV10": -6.5, "optB88-vdW": -6.59, "RPBE": -3.28, "range": "3.31 eV, 59% of their mean size (0.43 eV without RPBE)", "signs": "agree"}, "formation_energy_eV": {"reaction": "Cu(solid) + 4 H2O(g) + 10 CH4(g) + 12 HF(g) → Cu(hfac)2* + 29 H2(g)", "rev-vdW-DF2": 14.39, "r²SCAN+rVV10": 15.41, "optB88-vdW": 13.35, "RPBE": 20.37, "range": "7.02 eV, 44% of their mean size (2.06 eV without RPBE)", "signs": "agree"}, "desorption": {"about": "Whole, by detailed balance with an ideal gas, assuming that every collision sticks with no barrier, on 15 sites a nm². It may react sooner. The adsorbate's atoms vibrate harmonically on a rigid slab, with imaginary modes and those under 50 cm⁻¹ raised to that, which understates the entropy of what is loosely bound.", "°C": [200, 300, 400], "rev-vdW-DF2_zero_point_change_on_adsorbing_eV": -0.1, "free_energy_of_adsorption_at_10_Pa_eV": {"rev-vdW-DF2": [-4.64, -4.31, -3.98], "r²SCAN+rVV10": [-4.98, -4.66, -4.33], "optB88-vdW": [-5.07, -4.74, -4.42], "RPBE": [-1.76, -1.43, -1.1]}, "log10_rate_constant_per_s": {"rev-vdW-DF2": [-45.8, -34.4, -26.3], "r²SCAN+rVV10": [-49.5, -37.4, -28.9], "optB88-vdW": [-50.4, -38.2, -29.6], "RPBE": [-15.1, -9.0, -4.8], "range": [35.3, 29.2, 24.8], "range_without_RPBE": [4.6, 3.8, 3.3]}}, "in_rev-vdW-DF2": {"bonded": "Cu to 4 Al and 1 Cu; O to 1 Al (×3); C to 1 Al (×2); F to 1 Al; O to 2 Al", "bonds_to_the_slab_Å": {"Cu1–Cu(s)": [2.41], "Cu1–Al(s)": [2.55, 2.57, 2.63, 2.96], "O2–Al(s)": [1.84], "C6–Al(s)": [2.1], "O7–Al(s)": [1.76], "F10–Al(s)": [2.31], "O16–Al(s)": [1.84], "C20–Al(s)": [2.12], "O21–Al(s)": [1.86, 1.94]}, "own_bonds_Å": {"Cu1–O2": 2.08, "O2–C3": 1.36, "C3–C4": 1.34, "C4–C6": 1.49, "C6–O7": 1.42, "C6–C8": 1.52, "C8–F9": 1.35, "C8–F10": 1.41, "C8–F11": 1.35, "C3–C12": 1.51, "C12–F13": 1.35, "C12–F14": 1.38, "C12–F15": 1.35, "Cu1–O16": 2.14, "O16–C17": 1.36, "C17–C18": 1.34, "C18–C20": 1.49, "C20–O21": 1.49, "C20–C22": 1.53, "C22–F23": 1.37, "C22–F24": 1.36, "C22–F25": 1.36, "C17–C26": 1.5, "C26–F27": 1.38, "C26–F28": 1.35, "C26–F29": 1.35}, "bader_charge_e": -4.99, "bader_charges_e": {"Cu1": 0.12, "O2": -1.33, "C3": 0.55, "C4": -0.03, "C6": 0.03, "O7": -1.33, "C8": 1.65, "F9": -0.64, "F10": -0.69, "F11": -0.62, "C12": 1.71, "F13": -0.63, "F14": -0.64, "F15": -0.62, "O16": -1.33, "C17": 0.56, "C18": -0.03, "C20": -0.09, "O21": -1.41, "C22": 1.7, "F23": -0.67, "F24": -0.62, "F25": -0.64, "C26": 1.72, "F27": -0.64, "F28": -0.62, "F29": -0.63}, "work_function_eV": {"clean": 4.06, "with_it": 4.74}, "d_band_centre_of_the_bonded_atoms_when_clean_eV": -3.81, "largest_move_of_a_slab_atom_Å": 0.72, "wavenumbers_cm-1": "27 30 39 41 41 49 51 52 61 64 66 77 88 101 119 127 141 148 159 164 174 193 199 234 240 251 261 286 296 311 321 336 343 364 368 371 446 460 470 475 480 490 503 504 520 544 561 588 596 610 618 656 661 679 686 728 731 763 785 819 839 839 879 920 921 987 995 1004 1027 1048 1067 1082 1095 1099 1112 1128 1133 1169 1179 1254 1261 1309 1317 1643 1646 3095 3100", "poses_and_their_eV_above_it_on_the_structures_mesh": [["Cu to 4 Al and 1 Cu; O to 1 Al (×3); C to 1 Al (×2); F to 1 Al; O to 2 Al", 0.0], ["Cu to 4 Al and 1 Cu; O to 1 Al (×3); C to 1 Al (×2); F to 1 Al; O to 2 Al", 0.28], ["Cu to 4 Al and 1 Cu; O to 1 Al (×4); C to 1 Al (×2); F to 1 Al (×2)", 0.36]], "structure_Å": "Cu1 0.00 0.00 1.42; O2 1.72 -1.01 1.98; C3 2.73 -0.79 2.87; C4 3.52 0.29 2.91; H5 4.33 0.29 3.65; C6 3.42 1.50 2.05; O7 2.11 1.77 1.58; C8 3.87 2.69 2.89; F9 5.18 2.62 3.23; F10 3.72 3.91 2.20; F11 3.17 2.86 4.02; C12 2.92 -1.96 3.79; F13 3.91 -1.78 4.69; F14 3.24 -3.10 3.07; F15 1.79 -2.26 4.47; O16 -1.94 0.74 1.95; C17 -2.79 1.26 2.87; C18 -3.21 2.54 2.87; H19 -3.95 2.84 3.61; C20 -2.72 3.62 1.99; O21 -1.48 3.24 1.24; C22 -2.36 4.79 2.91; F23 -1.59 5.74 2.28; F24 -1.64 4.42 4.00; F25 -3.48 5.40 3.35; C26 -3.33 0.22 3.81; F27 -4.09 -0.70 3.14; F28 -2.33 -0.47 4.41; F29 -4.12 0.75 4.78; Cu(s) 0.00 0.35 -0.96; Al(s) -1.79 1.57 0.31; Al(s) 1.50 2.10 -0.04; Al(s) -1.42 -1.59 0.02; Al(s) 1.85 -1.25 0.16; Al(s) 4.57 1.13 0.33; Al(s) 3.68 4.54 -0.01; Al(s) -4.01 3.98 0.35; Al(s) -0.87 4.42 -0.06"}, "run_times": ["a search for a fragment's poses with the learned potential PET-MAD (139 atoms): 3,090 s on 16 vCPUs (AMD EPYC).", "relaxations with a learned potential, and not DFT (139 atoms): 75 s on one shared H100.", "rev-vdW-DF2 relaxation of a slab, 5 runs (110 to 139 atoms): 31 to 376 s each on 16 vCPUs (AMD EPYC).", "rev-vdW-DF2 single point on a slab, with a search for lower electronic states, 3 runs (110 to 139 atoms): 31 to 310 s each on 16 vCPUs (AMD EPYC).", "r²SCAN+rVV10 single point on a slab, with a search for lower electronic states, 2 runs (110 to 139 atoms): 165 to 359 s each on 16 vCPUs (AMD EPYC).", "optB88-vdW single point on a slab, with a search for lower electronic states, 2 runs (110 to 139 atoms): 66 to 125 s each on 16 vCPUs (AMD EPYC).", "RPBE single point on a slab, with a search for lower electronic states, 2 runs (110 to 139 atoms): 41 to 95 s each on 16 vCPUs (AMD EPYC).", "rev-vdW-DF2 force constants of an adsorbate by finite differences in the DFT code, 5 runs (139 atoms): 933 to 1,243 s each on 16 vCPUs (AMD EPYC)."]}